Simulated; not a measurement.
{"formula": "Ni2Sc3B2N3", "space_group": "I4/mmm", "property": "orbital make-up of the electronic states", "method": {"name": "r²SCAN, with Löwdin's projections of the states", "program": "our DFT code", "known_error": "In our tests on 61 crystals, our DFT code and VASP agreed within 0.05 eV on a centre and 1 point on a share nine times in ten, but another choice of orbitals often changes a share by 10 to 60% of itself, and typically moves a centre by 0.1 eV, or by 0.3 for an early metal's d and 0.7 for a metal's p."}, "notes": ["Our DFT code projects the states on free atoms' orbitals, made orthogonal by Löwdin's method, and our own script averages over energy, so counts and shares are approximate.", "A shell's centre is the mean energy of the middle 80% of its filled states, over all its element's atoms, and its marks are the means around their 10% and 90% points. Its count includes its share of the bonds, so a formally empty shell has one too.", "What a shell has below the lowest energy that is counted, as in the 2s bands of N, O and F, is left out, so its count can be short.", "Energies are from the Fermi level, and states are counted down to −12 eV. A shell may have gaps between its marks, so its centre is a mean and needn't be a level. Weight in a distant band can pull a mark far out, and the centre too.", "Densities of states are of both spins, and are converged to about 5%, except beside narrow peaks and in dips. Those at the Fermi level are averaged over about 0.1 eV, so beside a steep edge they take in its tail.", "The rest of the states lies in shells that aren't named, such as most elements' outer s, or in no orbital, as between the atoms. Most metals' empty p shells aren't projected on, so their neighbours' counts and shares take in part of that weight.", "The d shell of Sc is wide enough to take in part of the neighbours' states, so its weight in the filled states and at the Fermi level can be too high."], "values": {"filled_shells": {"Ni 3d": {"electrons_per_atom": 8.7, "centre_eV": -2.76, "lower_mark_eV": -5.1, "upper_mark_eV": -1.2}, "Sc 3d": {"electrons_per_atom": 1.5, "centre_eV": -3.8, "lower_mark_eV": -7.0, "upper_mark_eV": -0.8}, "B 2p": {"electrons_per_atom": 2.3, "centre_eV": -5.07, "lower_mark_eV": -7.7, "upper_mark_eV": -1.4}, "N 2p": {"electrons_per_atom": 4.2, "centre_eV": -4.67, "lower_mark_eV": -7.3, "upper_mark_eV": -2.5}}, "states_at_the_fermi_level_per_eV_per_atom": 0.31, "mean_states_per_eV_per_atom_in_ranges_from_the_fermi_level": {"−1.5 to 0 eV": 0.29, "−0.3 to 0 eV": 0.38, "0 to 0.3 eV": 0.3, "0 to 1.5 eV": 0.3}, "shares_at_the_fermi_level_percent": {"Ni 3d": 36, "Sc 3d": 32, "B 2p": 13, "N 2p": 6, "the rest": 13}, "states_at_the_fermi_level_per_eV_per_atom_of_its_element": {"Ni 3d": 0.56, "Sc 3d": 0.33, "B 2p": 0.21, "N 2p": 0.066}}, "structure": {"cell": {"a": 3.276, "c": 19.261}, "sites": [["Ni", "4d", 0, 0.5, 0.25], ["Sc", "2a", 0, 0, 0], ["Sc", "4e", 0, 0, 0.3833], ["B", "4e", 0, 0, 0.1857], ["N", "2b", 0, 0, 0.5], ["N", "4e", 0, 0, 0.1108]], "relaxed_in": "r²SCAN", "starting_structure": "a calculated one from the Alexandria database"}, "ground_state": {"method": "r²SCAN", "program": "our DFT code", "energy_above_hull_meV_per_atom": 27, "magnetic_order": "none"}, "notes_on_the_results": {"notes": ["Within 1.5 eV of the Fermi level the density of states, per eV and atom and averaged over about 0.1 eV, is highest (0.60) at −1.45 eV. Within 1.5 eV of the Fermi level it is lowest (0.10) at −0.80 eV."]}, "run_times": {"this_property": ["Our DFT code, r²SCAN single point with density of states (10 atoms, 11×11×11 k-mesh, 20×20×20 k-mesh for the density of states): 24 s on 16 vCPUs (AMD EPYC)."]}}